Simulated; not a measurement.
{"formula": "YSc2Cu4Si4", "space_group": "Immm", "property": "optical response and colour of a metal", "method": {"name": "r²SCAN", "program": "dft", "known_error": "In our tests on 21 metals, its reflectance near 633 nm missed the measured one by 4 percentage points in the median, but by 19 to 28 in copper, TiN and AuAl₂, and in an earlier test by 38 in VN."}, "notes": ["The spectrum is that of independent particles, without local fields or spin–orbit coupling. The free electrons' damping isn't calculated, but taken as 0.1 eV. The transitions between bands are smeared by 0.1 eV, and their lifetimes, which would smooth peaks and dips, are left out.", "A reflectance is a flat surface's at normal incidence, and the colour is that of its mirror reflection in daylight. They and ε are means over polarisations. The film is free-standing and has that mean ε, and the sunlight is AM1.5G. The sphere is far smaller than the wavelength, and a value for a range is a mean over photon energy.", "r²SCAN puts the filled d bands of Cu too high, so any transitions from them begin too low, in a true metal by some tenths of an eV.", "The lowest plasmon is taken as the first energy at which ε₁ rises through zero with an ε₂ under 2, or under 5 if that zero is sharp. The strongest peak of energy loss can lie far higher. Over 8 eV ε₁ often grazes zero, so the plasmon can be many eV wide, and another zero could have counted. Its energy hasn't been tested against measurement."], "values": {"unscreened_plasma_energy_of_free_electrons_eV": 3.11, "least_unscreened_plasma_energy_over_polarisations_eV": 2.43, "polarisation_of_plasmon_and_onset": "along a", "lowest_plasmon_eV": 16.25, "interband_onset_eV": null, "reflectance_percent": {"450 nm": 50, "550 nm": 51, "633 nm": 50, "650 nm": 50}, "permittivity_at_633_nm": {"ε1": 9.4, "ε2": 21}, "interband_ε2": {"0.5 eV": 35, "0.75 eV": 22, "1 eV": 18, "1.25 eV": 16, "1.5 eV": 17, "2 eV": 21, "3 eV": 17, "5 eV": 10}, "colour_CIELAB": {"L*": 76, "a*": 0, "b*": 1, "C*": 1}, "sunlight_absorbed_by_an_opaque_piece_percent": 50, "daylight_through_a_10_nm_film_percent": 21, "width_of_hyperbolic_range_eV": 0.0, "absorption_of_a_small_sphere_in_water_um2_per_um3": {"400 to 700 nm": 12, "700 to 1350 nm": 5.0}, "mean_interband_ε2_from_800_to_2500_nm": 20}, "structure": {"cell": {"a": 3.963, "b": 6.52, "c": 13.171}, "sites": [["Y", "2a", 0, 0, 0], ["Sc", "4j", 0.5, 0, 0.3734], ["Cu", "8l", 0, 0.3067, 0.3278], ["Si", "4h", 0, 0.1804, 0.5], ["Si", "4i", 0, 0, 0.2209]], "relaxed_in": "r²SCAN", "starting_structure": "a calculated one from the Open Quantum Materials Database"}, "ground_state": {"method": "r²SCAN", "program": "dft", "energy_above_hull_meV_per_atom": 0, "magnetic_order": "none"}, "notes_on_the_results": {"notes": ["The free electrons' plasma energy is 3.11 eV (3.7 along a, 3.1 along b and 2.4 along c). The plasmon is given for light polarised along a, where the crystal conducts best. That polarisation's ε₁ first rises through zero at 1.07 eV, but with an ε₂ of 15 that is too damped to count as a plasmon. The lowest zero that is sharp, or has little loss, is the plasmon at 16.25 eV.", "Up to 8 eV, the mean ε₂ of the transitions between bands has a local peak of 22 at 2.1 eV. For light polarised along a, the ε₂ of the transitions between bands is already over 1 at 0.3 eV, the lowest energy that is looked at, so no onset is given. A clear window, in which it stays under 1 just above the plasmon, is looked for only where the plasmon lies under 5 eV.", "The absorption of a small sphere of it in water has no strong, clear peak between 0.5 and 5 eV, but rises to 48 μm² per μm³ by 5 eV. The sphere's plasmon needs ε₁ near −3.5 and a small ε₂.", "From 3.79 eV to 5.40 eV, ε₁ is negative for one polarisation and positive for another, and that is the widest of several such stretches. But to count as hyperbolic it has to be larger in size than ε₂ in both, and no such range is 0.05 eV wide. Within that stretch it comes nearest at 5.06 eV, where ε is −1.9 + 9.4i along a, 2.3 + 10i along b and −2.3 + 10i along c."]}, "run_times": {"this_property": ["r²SCAN single point with independent-particle optics (11 atoms, 432 k-points, 130 bands, k·p interpolation between the k-points): 2.0 min on 4 vCPUs (AMD EPYC)."]}}